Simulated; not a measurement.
{"formula": "K2CrPu2Se6", "space_group": "C2/m", "property": "band gap", "method": {"name": "HSE06, without phonons or spin–orbit coupling", "program": "The DFT code, with its own PAW data", "known_error": "We have no test on such magnets, and in our tests on four magnetic dioxides of actinides HSE06 missed the measured gap by 0.3 eV on average."}, "notes": ["HSE06 can open a false gap in a magnetic chalcogenide, pnictide or intermetallic compound of V, Cr, Fe, Co or Ni that is really a metal, or make a real gap far too wide: in one of our tests three times the measured one.", "HSE06 with spin–orbit coupling isn't set up here for magnets.", "Spin–orbit coupling, which is left out, splits a partly filled f shell, and may change this gap markedly.", "The remaining notes are on the crystal's structure and ground state.", "A partly filled 5f shell has several states in r²SCAN, and a calculation can end in one that is up to 0.1 eV per atom above the lowest, with another gap and another ranking of the magnetic orders.", "Without a U, r²SCAN+rVV10 can turn an insulating sulfide or selenide with moments into a metal, as r²SCAN did GaV₄S₈ in our tests, though most such metals had no gap in HSE06 either.", "r²SCAN+rVV10 can give a metal moments that are too large, or that the real one lacks, and can choose the wrong order."], "caution": "The crystal's structure or ground state is in some doubt; see the notes after the results.", "values": {"band_gap_eV": 0.82, "gap_type": null, "least_direct_gap_eV": null, "band_gap_with_spin_orbit_eV": null}, "structure": {"cell": {"a": 7.131, "b": 11.839, "c": 8.022, "beta": 107.06}, "sites": [["K", "4g", 0, 0.1749, 0], ["Cr", "2c", 0, 0, 0.5], ["Pu", "4h", 0, 0.3336, 0.5], ["Se", "4i", 0.2317, 0, 0.3033], ["Se", "8j", 0.2237, 0.1539, 0.6968]], "relaxed_in": "r²SCAN+rVV10", "starting_structure": "a calculated one from the Alexandria database"}, "ground_state": {"method": "r²SCAN+rVV10", "program": "dft", "energy_above_hull_meV_per_atom": 64, "band_gap_eV": 0.0, "band_gap_with_spin_orbit_eV": 0.0, "magnetic_order": "ferromagnetic", "kind_of_order_is_decided_in_this_method": false}, "notes_on_the_results": {"notes": ["By itself the majority spin has a gap of 0.82 eV, and the minority spin one of 3.20.", "The band edges were sought over the whole zone, but the least direct gap wasn't.", "HSE06's state is the lowest that the DFT code found in a search among other orbitals, spin states and valences, in the ground state's cell and magnetic order.", "It lies 9.0 meV per atom below the state that HSE06 reaches without a search, which over the whole zone has no gap, or one under 0.05 eV.", "Atoms of Pu whose moments are alike in size in r²SCAN+rVV10, at about 4.53 μB, have from 4.52 to 4.86 μB in it.", "Its electrons have less symmetry than the structure, which wasn't relaxed in that state.", "A distortion would probably widen the gap.", "The search can miss a lower state, and doesn't try orders of the charges or orbitals that need a larger cell.", "The gap is from a k-mesh of 48 points, and changes by under 1% on one of 144.", "The structure was relaxed as a metal's, since r²SCAN+rVV10 leaves it no gap.", "The remaining notes are on the crystal's structure and ground state.", "The ground state's moments on plutonium are the spins alone, without the orbital moments that spin–orbit coupling brings. The real moments on plutonium, and their order, may be quite different, or they may vanish.", "The magnetic order is undecided, since the lowest states are too close to rank with confidence.", "The ground state's Fermi level lies less than 0.1 eV above a gap of about 0.4 eV, with 1 electron between them for every 11 atoms. r²SCAN puts the filled 5f levels of plutonium too high and the empty ones too low, which can close a gap, and then makes its magnetic order unreliable."]}, "run_times": {"this_property": ["HSE06 single point (11 atoms, 48 k-points, spin-polarised): 2.8 min on 16 vCPUs (Intel Xeon).", "HSE06 search for a lower state of the electrons (11 atoms, 48 k-points, spin-polarised): 22 min on 16 vCPUs (Intel Xeon).", "HSE06 single point with a search for the band edges (11 atoms, 48 k-points, spin-polarised): 89 s on 16 vCPUs (Intel Xeon).", "HSE06 single point with a search for the band edges, on a denser k-mesh (11 atoms, 144 k-points, spin-polarised): 5.5 min on 16 vCPUs (Intel Xeon).", "HSE06 single point, repeated for the band edges of the state without a search (11 atoms, 48 k-points, spin-polarised): 75 s on 16 vCPUs (Intel Xeon).", "HSE06 single point for the band edges of the state without a search (11 atoms, 48 k-points, spin-polarised): 46 s on 16 vCPUs (Intel Xeon).", "Together these used 9.1 vCPU-hours."]}}